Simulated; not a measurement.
{"formula": "Sr3IrIn3Ge2", "space_group": "P-62m", "property": "plasma frequency and Fermi velocity", "method": {"name": "r²SCAN", "program": "The DFT code and BoltzTraP2 26.3.1", "known_error": "In our tests on 28 metals, its plasma frequencies missed the measured ones by 13% in the median and were mostly too high, most of all in the magnets Fe and FeSn, at 1.7 and 2.6 times the measured."}, "notes": ["BoltzTraP2 interpolated the bands from 96 irreducible k-points. The sums over the Fermi surface are at 300 K, without spin–orbit coupling. The plasma frequency is Drude's, unscreened. All electrons are taken to have one mean free path λ, which isn't calculated. Correlations that make electrons heavier are left out."], "values": {"plasma_frequency_eV": 3.1, "rms_fermi_velocity_1e5_m_per_s": 3.51, "resistivity_times_mean_free_path_1e-16_ohm_m2": 22.0, "lowest_plasma_frequency_eV": 2.31, "highest_plasma_frequency_eV": 3.42, "resistivity_times_mean_free_path_along_best_axis_1e-16_ohm_m2": 18.2, "resistivity_times_mean_free_path_along_worst_axis_1e-16_ohm_m2": 37.6}, "structure": {"cell": {"a": 7.509, "c": 4.622}, "sites": [["Sr", "3f", 0.4141, 0, 0], ["Ir", "1a", 0, 0, 0], ["In", "3g", 0.7649, 0, 0.5], ["Ge", "2d", "1/3", "2/3", 0.5]], "relaxed_in": "r²SCAN", "starting_structure": "a calculated one from the Alexandria database"}, "ground_state": {"method": "r²SCAN", "program": "dft", "energy_above_hull_meV_per_atom": 94, "magnetic_order": "none"}, "notes_on_the_results": {"notes": ["The plasma frequency is 3.42 eV in the ab plane and 2.31 along c, with a root mean square of 3.10. On their own k-mesh, these sums have 0.75 states per eV and atom at the Fermi level.", "The resistivity times λ is 18.2 × 10⁻¹⁶ Ω m² in the ab plane and 37.6 along c, with a harmonic mean of 22.0."]}, "run_times": {"this_property": ["r²SCAN single point with band energies (9 atoms, 243 k-points, bands at 42 k-points): 33 s on 4 vCPUs (Intel Xeon).", "r²SCAN single point with band energies, 2 runs (9 atoms, 243 k-points): 17 s (bands at 96 k-points) and 21 s (bands at 320 k-points) on 16 vCPUs.", "BoltzTraP2, band interpolation and Boltzmann transport, 2 runs (9 atoms, 5 bands): 3 s (42 irreducible k-points) and 4 s (96 irreducible k-points) on 4 vCPUs (AMD EPYC).", "Together these used 13 vCPU-minutes."]}}